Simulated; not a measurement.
{"material": "P4₂/mnm GeO₂(100) on R-3c GaF₃(11-20)", "family": "junctions of semiconductors and insulators", "design": {"substrate": "GaF3", "film": "GeO2", "fit": 1}, "method": "One abrupt interface between two stoichiometric slabs in vacuum, at 0 K, with the film strained to the substrate. Indices are on the axes of each space group's standard setting. Each crystal was relaxed beforehand in r²SCAN+rVV10 in VASP. The learned potential PET-MAD ranked its faces and endings, and with D3 chose the arrangement, and but for magnetic metals and some other magnets set the film's thinning and inner displacements and each slab's far face, which DFT holds as they are. r²SCAN+rVV10 in our DFT code (PAW, 480 eV, dipole correction) relaxed up to 6 Å on each side of the interface, and the same atoms of each slab alone, for up to three pairs of endings. The values are those of the pair with the highest work of separation less the cost of its two cuts, which is the potential's less what the bare slabs gain in DFT. Band edges are those of the unstrained bulk crystals in HSE06, plus any spin–orbit shift from r²SCAN in VASP, lined up by the atoms' potentials in each slab's middle, and followed to the interface along any field there.", "check_against_measurements": {"summary": "The valence offsets were compared with published measurements on 103 pairs, whatever face was measured, and the conduction offsets on 40, many of them derived from measured gaps. They were 0.91 and 0.93 eV off (root mean square). Half of the valence offsets were within 0.38 eV, but 19 missed by over 1 eV, and the worst by 3.9 eV. Sorted afterwards, those with a face that is said to be made neutral by a partly filled plane, or with a warning of a field, did no better than predicting no change, and those with a gap of over 6 eV were about 1.2 eV off. The work and the dipole are unchecked. About a fifth of the library was added after this comparison: most of its magnets, ordered alloys and semimetals, every crystal of over 24 atoms, and those with Pr, Nd or a noble gas.", "properties": {"valence offset": {"bar": "missed, with a mean error in a change of 0.92 eV, against a bar of 0.35 and 1.76 for predicting no change", "least_change_taken_as_resolved": "0.95 eV"}, "conduction offset": {"bar": "missed, with a mean error in a change of 0.70 eV, against a bar of 0.35 and 1.42 for predicting no change", "least_change_taken_as_resolved": "0.95 eV"}}}, "known_limit": "Our DFT code often warns that a k-mesh, which is shifted off Γ, lacks the crystal's symmetry. For 107 bulk crystals with that warning, the HSE06 gaps were within 0.1 eV of VASP's. Its effect on the slabs is untested.", "warnings": ["Nothing tests how far the two crystals would react in time, or whether this interface could be grown. Other faces, endings or oxygen contents can give very different values."], "caution": "Some of these results are doubtful; see the notes after them.", "substrate": {"formula": "GaF3", "space_group": "R-3c", "lattice_lengths_A": [4.829, 4.829, 13.186], "face": "(11-20)", "cells_in_the_ending": 1, "outer_planes_before_relaxing": "F₃, Ga₂ at 0.9 Å, F₃ at 1.7 Å, F₃ at 2.5 Å", "on_the_relaxed_bare_face": "each element's outermost atom lies at a depth of 0.0 Å for F and 1.4 Å for Ga", "hse06_gap_eV": 7.76, "r2scan_rvv10_gap_without_spin_orbit_coupling_eV": 6.19, "spin_orbit_coupling_included": true, "bare_ionisation_energy_eV": 13.41, "bare_electron_affinity_eV": 5.65}, "film": {"formula": "GeO2", "space_group": "P4_2/mnm", "lattice_lengths_A": [4.4, 4.4, 2.875], "face": "(100)", "cells_in_the_ending": 1, "outer_planes_before_relaxing": "O, Ge at 0.9 Å, O at 1.7 Å, O at 2.2 Å", "on_the_relaxed_bare_face": "each element's outermost atom lies at a depth of 0.0 Å for O and 1.0 Å for Ge", "note": "The lattice lengths are the unstrained crystal's, and the bare levels the strained film's.", "hse06_gap_eV": 3.75, "r2scan_rvv10_gap_without_spin_orbit_coupling_eV": 2.51, "spin_orbit_coupling_included": true, "bare_ionisation_energy_eV": 9.65, "bare_electron_affinity_eV": 5.9}, "fit": "3 cells of GeO₂(100) on 1 of GaF₃(11-20), with [011] along [1-10-1], in 36.8 Å² and 136 atoms; the film is strained by −0.1% and −3.0% in the plane and +1.8% along its normal", "values": {"valence_offset_eV": 3.15, "conduction_offset_eV": -0.86, "work_of_separation_J_per_m2": 1.77, "shortest_distance_across_A": 1.9, "interface_dipole_eV": -0.61, "alignment": "straddling (type I), with the lower conduction edge in GeO₂ and the higher valence edge in GeO₂"}, "standard_errors": {}, "definitions": {"valence_offset_eV": "The film's valence edge less the substrate's.", "conduction_offset_eV": "The film's conduction edge less the substrate's.", "work_of_separation_J_per_m2": "The energy to part the interface into two relaxed slabs, with the film still strained.", "shortest_distance_across_A": "The shortest distance between an atom of the substrate and one of the film.", "interface_dipole_eV": "How far joining raises the film's levels against the substrate's, from where a common vacuum level puts them."}, "search": ["the learned potential PET-MAD, with D3's dispersion, relaxed 32 placings, and has a work of separation of 1.67 J/m² for this one", "GaF₃ ends, before relaxing and in one cell of its face, in F₃, Ga₂ at 0.9 Å, F₃ at 1.7 Å, F₃ at 2.5 Å", "GeO₂ ends, before relaxing and in one cell of its face, in O, Ge at 0.9 Å, O at 1.7 Å, O at 2.2 Å"], "other_endings": [], "bonding": "shortest distance across 1.90 Å (O–Ga, the film's atom first); contacts within 1.17 times their covalent radii and 0.7 Å of both atoms' shortest: O–Ga 5.4 per nm² at 1.90–1.92 Å, Ge–F 5.4 per nm² at 1.92–1.94 Å", "structure": {"cell_A": [[5.205, 0.0, 0.0], [0.725, 7.063, 0.0], [0.0, 0.0, 51.2]], "symbols": "F F F Ga Ga F F F F F F Ga Ga F F F F F F Ga Ga F F F F F F Ga Ga F F F F F F Ga Ga F F F F F F Ga Ga F F F F F F Ga Ga F F F F F F Ga Ga F F F O Ge O O Ge O O Ge O O Ge O O Ge O O Ge O O Ge O O Ge O O Ge O O Ge O O Ge O O Ge O O Ge O O Ge O O Ge O O Ge O O Ge O O Ge O O Ge O O Ge O O Ge O O Ge O O Ge O O Ge O", "substrate_atoms": 64, "positions_from_the_learned_potential_A": [[4.01, 6.33, 6.89], [2.01, 4.22, 7.02], [2.81, 1.77, 7.72], [2.91, 3.57, 8.34], [3.36, 7.04, 8.32], [3.16, 5.3, 9.14], [0.98, 0.4, 9.06], [4.58, 3.15, 9.07], [1.91, 3.02, 9.82], [3.66, 0.49, 9.79], [0.56, 5.29, 10.05], [0.75, 7.05, 10.68], [5.54, 3.54, 10.68], [5.37, 1.77, 11.29], [3.95, 3.99, 11.57], [2.35, 6.61, 11.56], [4.93, 6.59, 12.21], [1.36, 3.99, 12.22], [2.78, 1.77, 12.47], [2.96, 3.53, 13.11], [3.33, 7.06, 13.11], [3.15, 5.3, 13.77], [1.0, 0.48, 13.99], [4.57, 3.05, 13.99], [1.97, 3.05, 14.65], [3.6, 0.48, 14.65], [0.54, 5.3, 14.87], [0.72, 7.06, 15.53], [0.36, 3.53, 15.53], [0.18, 1.77, 16.19], [3.96, 4.01, 16.41], [2.33, 6.58, 16.41], [4.93, 6.58, 17.06], [1.36, 4.01, 17.06], [2.78, 1.77, 17.29], [2.96, 3.53, 17.94], [3.33, 7.06, 17.94], [3.15, 5.3, 18.6], [1.0, 0.48, 18.82], [4.57, 3.05, 18.82], [1.97, 3.05, 19.48], [3.6, 0.48, 19.48], [0.54, 5.3, 19.7], [0.72, 7.06, 20.36], [0.36, 3.53, 20.36], [0.18, 1.76, 21.01], [3.99, 3.99, 21.3], [2.33, 6.59, 21.24], [4.95, 6.58, 21.9], [1.37, 4.0, 21.89], [2.8, 1.77, 22.14], [2.95, 3.53, 22.81], [3.34, 7.06, 22.75], [3.12, 5.31, 23.43], [1.03, 0.52, 23.67], [4.51, 3.05, 23.78], [1.91, 3.07, 24.32], [3.6, 0.48, 24.29], [5.7, 5.28, 24.44], [5.92, 7.02, 25.09], [5.55, 3.58, 25.27], [0.19, 1.75, 25.92], [3.95, 4.09, 26.2], [2.26, 6.46, 26.16], [2.65, 6.62, 44.31], [1.63, 1.02, 43.33], [3.3, 0.43, 42.57], [0.63, 0.39, 41.91], [1.3, 5.77, 41.11], [2.81, 1.77, 40.27], [2.42, 6.48, 39.71], [1.69, 1.06, 38.87], [3.16, 0.35, 38.01], [0.56, 0.35, 37.49], [1.3, 5.77, 36.63], [2.81, 1.77, 35.77], [2.43, 6.48, 35.25], [1.69, 1.06, 34.39], [3.16, 0.35, 33.53], [0.56, 0.35, 33.01], [1.3, 5.77, 32.15], [2.8, 1.77, 31.31], [2.41, 6.47, 30.75], [1.68, 1.08, 29.91], [3.18, 0.35, 29.12], [0.61, 0.41, 28.48], [1.32, 5.78, 27.68], [2.87, 1.79, 26.84], [0.43, 1.91, 44.31], [5.34, 3.38, 43.33], [1.8, 2.78, 42.57], [4.34, 2.75, 41.91], [4.29, 1.06, 41.11], [1.31, 4.13, 40.27], [0.2, 1.77, 39.71], [5.4, 3.41, 38.87], [1.67, 2.7, 38.01], [4.27, 2.7, 37.49], [4.29, 1.06, 36.63], [1.32, 4.13, 35.77], [0.21, 1.77, 35.25], [5.4, 3.41, 34.39], [1.67, 2.7, 33.53], [4.27, 2.7, 33.01], [4.29, 1.06, 32.15], [1.31, 4.13, 31.31], [0.2, 1.78, 30.76], [5.43, 3.43, 29.89], [1.74, 2.74, 29.1], [4.38, 2.75, 28.49], [4.19, 1.05, 27.76], [1.33, 4.13, 26.81], [4.14, 4.26, 44.31], [3.85, 5.73, 43.33], [5.52, 5.14, 42.57], [2.85, 5.1, 41.91], [2.8, 3.42, 41.11], [5.03, 6.48, 40.27], [3.92, 4.13, 39.71], [3.91, 5.77, 38.87], [5.38, 5.06, 38.01], [2.78, 5.06, 37.49], [2.8, 3.42, 36.63], [5.03, 6.48, 35.77], [3.92, 4.13, 35.25], [3.91, 5.77, 34.39], [5.38, 5.06, 33.53], [2.78, 5.06, 33.01], [2.8, 3.42, 32.15], [5.02, 6.48, 31.31], [3.92, 4.12, 30.75], [3.9, 5.75, 29.92], [5.42, 5.1, 29.07], [2.85, 5.08, 28.44], [2.82, 3.39, 27.6], [5.1, 6.57, 26.77]], "relaxed_positions_A": [[4.01, 6.33, 6.89], [2.01, 4.22, 7.02], [2.81, 1.77, 7.72], [2.91, 3.57, 8.34], [3.36, 7.04, 8.32], [3.16, 5.3, 9.14], [0.98, 0.4, 9.06], [4.58, 3.15, 9.07], [1.91, 3.02, 9.82], [3.66, 0.49, 9.79], [0.56, 5.29, 10.05], [0.75, 7.05, 10.68], [5.54, 3.54, 10.68], [5.37, 1.77, 11.29], [3.95, 3.99, 11.57], [2.35, 6.61, 11.56], [4.93, 6.59, 12.21], [1.36, 3.99, 12.22], [2.78, 1.77, 12.47], [2.96, 3.53, 13.11], [3.33, 7.06, 13.11], [3.15, 5.3, 13.77], [1.0, 0.48, 13.99], [4.57, 3.05, 13.99], [1.97, 3.05, 14.65], [3.6, 0.48, 14.65], [0.54, 5.3, 14.87], [0.72, 7.06, 15.53], [0.36, 3.53, 15.53], [0.18, 1.77, 16.19], [3.96, 4.01, 16.41], [2.33, 6.58, 16.41], [4.93, 6.58, 17.06], [1.36, 4.01, 17.06], [2.78, 1.77, 17.29], [2.96, 3.53, 17.94], [3.33, 7.06, 17.94], [3.15, 5.3, 18.6], [1.0, 0.48, 18.82], [4.57, 3.05, 18.82], [1.97, 3.05, 19.48], [3.6, 0.48, 19.48], [0.54, 5.3, 19.7], [0.72, 7.06, 20.36], [0.36, 3.53, 20.36], [0.19, 1.76, 21.0], [3.99, 4.0, 21.28], [2.33, 6.59, 21.23], [4.94, 6.58, 21.89], [1.36, 4.0, 21.89], [2.79, 1.77, 22.13], [2.95, 3.54, 22.8], [3.34, 7.06, 22.74], [3.12, 5.32, 23.41], [1.03, 0.51, 23.65], [4.51, 3.06, 23.76], [1.9, 3.08, 24.3], [3.6, 0.49, 24.27], [5.7, 5.28, 24.42], [5.93, 7.03, 25.08], [5.55, 3.58, 25.26], [0.2, 1.76, 25.89], [3.96, 4.1, 26.19], [2.24, 6.46, 26.13], [2.64, 6.61, 44.29], [1.63, 1.02, 43.31], [3.3, 0.43, 42.55], [0.63, 0.39, 41.89], [1.3, 5.77, 41.09], [2.81, 1.77, 40.25], [2.42, 6.48, 39.69], [1.69, 1.06, 38.85], [3.16, 0.35, 37.99], [0.56, 0.35, 37.47], [1.3, 5.77, 36.61], [2.81, 1.77, 35.75], [2.43, 6.48, 35.23], [1.69, 1.06, 34.37], [3.16, 0.35, 33.51], [0.56, 0.35, 32.99], [1.3, 5.77, 32.13], [2.8, 1.76, 31.29], [2.4, 6.47, 30.73], [1.67, 1.07, 29.9], [3.18, 0.35, 29.1], [0.61, 0.41, 28.47], [1.31, 5.77, 27.67], [2.87, 1.78, 26.81], [0.43, 1.91, 44.29], [5.34, 3.37, 43.31], [1.8, 2.78, 42.55], [4.34, 2.74, 41.89], [4.29, 1.06, 41.09], [1.31, 4.12, 40.25], [0.2, 1.77, 39.69], [5.4, 3.41, 38.85], [1.67, 2.7, 37.99], [4.27, 2.7, 37.47], [4.29, 1.06, 36.61], [1.32, 4.12, 35.75], [0.21, 1.77, 35.23], [5.4, 3.41, 34.37], [1.67, 2.7, 33.51], [4.27, 2.7, 32.99], [4.29, 1.06, 32.13], [1.31, 4.13, 31.28], [0.19, 1.77, 30.74], [5.43, 3.43, 29.87], [1.74, 2.74, 29.08], [4.38, 2.76, 28.47], [4.19, 1.04, 27.75], [1.32, 4.13, 26.79], [4.14, 4.26, 44.29], [3.85, 5.73, 43.31], [5.51, 5.13, 42.55], [2.85, 5.1, 41.89], [2.8, 3.41, 41.09], [5.02, 6.48, 40.25], [3.91, 4.12, 39.69], [3.9, 5.77, 38.85], [5.38, 5.05, 37.99], [2.78, 5.05, 37.47], [2.79, 3.41, 36.61], [5.03, 6.48, 35.75], [3.92, 4.12, 35.23], [3.9, 5.77, 34.37], [5.38, 5.05, 33.51], [2.78, 5.05, 32.99], [2.79, 3.41, 32.13], [5.01, 6.47, 31.29], [3.92, 4.11, 30.73], [3.9, 5.75, 29.91], [5.42, 5.1, 29.06], [2.85, 5.08, 28.42], [2.81, 3.39, 27.59], [5.1, 6.58, 26.75]], "largest_force_eV_per_A": 0.228}, "notes_on_the_results": {"warnings": ["The calculated cell of GaF₃ differs in shape from its measured one by over 5%, so the fit and the strains may not be the real crystal's."]}, "run_times": ["structure search with the learned potential PET-MAD and D3 (136 atoms): 703 s on 16 vCPUs (AMD EPYC).", "r²SCAN+rVV10 potentials and edges of a bulk crystal in our DFT code, 2 runs (6 to 8 atoms): 4 to 7 s each on 16 vCPUs (AMD EPYC).", "HSE06 band edges of a bulk crystal in our DFT code, 2 runs (6 to 8 atoms): 5 to 15 s each on 16 vCPUs (AMD EPYC, Intel Xeon).", "r²SCAN+rVV10 relaxation of a slab in our DFT code, 3 runs (64 to 136 atoms): 44 to 311 s each on 16 vCPUs (AMD EPYC).", "r²SCAN+rVV10 single point of a slab in our DFT code, 3 runs (64 to 136 atoms): 29 to 80 s each on 16 vCPUs (AMD EPYC)."]}